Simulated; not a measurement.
{"formula": "MnIn2Ti2S6", "space_group": "C2/m", "property": "plasma frequency and Fermi velocity", "method": {"name": "r²SCAN", "program": "The DFT code and BoltzTraP2 26.3.1", "known_error": "In our tests on 28 metals, its plasma frequencies missed the measured ones by 13% in the median and were mostly too high, most of all in the magnets Fe and FeSn, at 1.7 and 2.6 times the measured."}, "notes": ["BoltzTraP2 interpolated the bands from 664 irreducible k-points. The sums over the Fermi surface are at 300 K, without spin–orbit coupling. The plasma frequency is Drude's, unscreened. All electrons are taken to have one mean free path λ, which isn't calculated. Correlations that make electrons heavier are left out.", "These are the figures of the magnetic order that is given, and can change much with that order.", "The remaining notes are on the crystal's structure and ground state.", "r²SCAN can give a metal moments that are too large, or that the real one lacks, and can choose the wrong order."], "caution": "Some of these results are doubtful; see the notes after them.", "values": {"plasma_frequency_eV": 0.66, "rms_fermi_velocity_1e5_m_per_s": 2.23, "resistivity_times_mean_free_path_1e-16_ohm_m2": 320, "lowest_plasma_frequency_eV": 0.36, "highest_plasma_frequency_eV": 0.9, "resistivity_times_mean_free_path_along_best_axis_1e-16_ohm_m2": 228, "resistivity_times_mean_free_path_along_worst_axis_1e-16_ohm_m2": 741, "spin_polarisation_of_current_percent": -4}, "structure": {"cell": {"a": 6.159, "b": 10.712, "c": 7.456, "beta": 105.29}, "sites": [["Mn", "2a", 0, 0, 0], ["In", "4h", 0, 0.1623, 0.5], ["Ti", "4g", 0, 0.3332, 0], ["S", "4i", 0.283, 0, 0.8091], ["S", "8j", 0.2349, 0.1745, 0.1947]], "relaxed_in": "r²SCAN", "starting_structure": "a calculated one from the Alexandria database"}, "ground_state": {"method": "r²SCAN", "program": "dft", "energy_above_hull_meV_per_atom": 100, "magnetic_order": "ferromagnetic", "kind_of_order_is_decided_in_this_method": false}, "notes_on_the_results": {"notes": ["The plasma frequency is 0.90 eV at 5° from the normal to the ab plane, 0.61 at 5° from a and 0.36 along b, with a root mean square of 0.66.", "The resistivity times λ is 228 × 10⁻¹⁶ Ω m² at 8° from the normal to the ab plane, 276 at 8° from a and 741 along b, with a harmonic mean of 320.", "The mean plasma frequency is 0.46 eV for the majority spin and 0.48 eV for the minority spin, which add in squares. In these sums the two spins have 0.03 and 0.04 states per eV and atom, with root-mean-square velocities of 2.50 and 2.05 × 10⁵ m/s. With one relaxation time, the current's spin polarisation is 4%, in favour of the minority spin.", "In this method it has few carriers, whose number rests on a slight overlap of the bands, so these figures are only rough.", "The remaining notes are on the crystal's structure and ground state.", "The magnetic order is undecided, since the lowest states are too close to rank with confidence.", "The ground state's bands, in r²SCAN, touch or overlap only slightly, and that functional can close a real gap."]}, "run_times": {"this_property": ["r²SCAN single point with band energies, 5 runs (11 atoms, 360 k-points, spin-polarised): from 25 s (bands at 114 k-points) to 59 s (bands at 664 k-points) on 16 vCPUs (AMD EPYC), summing to 3.7 min.", "BoltzTraP2, band interpolation and Boltzmann transport, 3 runs (11 atoms, 9 bands): from 4 s (114 irreducible k-points) to 7 s (664 irreducible k-points) on 4 vCPUs (Intel Xeon), summing to 15 s.", "Together these used 60 vCPU-minutes."]}}